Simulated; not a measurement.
{"material": "amorphous Zn₇₄In₁₆W₁₀ oxide", "family": "amorphous oxide semiconductors", "design": {"base": "Zn", "second": "In", "second_percent": 16, "third": "W", "third_percent": 10, "fourth": null, "fourth_percent": 0}, "nominal_atomic_percent": {"In": 7.02, "O": 56.14, "W": 4.39, "Zn": 32.46}, "method": "The learned potential PET-MAD-S 1.6 cooled 6 melts of about 101 atoms (starting temperature 2300 to 2700 K) at 51 to 59 K/ps, with its pressure corrected to DFT's, to 45% of their starting temperature, and then to 300 K in a few ps. r²SCAN+rVV10 then relaxed each glass's atoms and volume at 0 K. Springs kept the hot anions from pairing. So fast a quench leaves more disorder than a real glass has, and the composition may really crystallise or unmix. VASP then calculated the cells in r²SCAN+rVV10 at one k-point, without spin. A cell counts as relaxed if no force is over 0.15 eV/Å. A learned potential proposes how the ions follow a strain or a field, and directions in which it slides are pinned. That can leave one cell's modulus a fifth too high. The moduli are Voigt's averages, an upper bound. Neighbours are counted within 1.32 times the cation's usual distance to its three nearest anions, and their means are over the cations. The mean bond length averages each kind of bond's median. The formation energy is from the elements' crystals and molecules, whose runs had their own cutoff and k-meshes, with no correction. The electrons' responses are plain r²SCAN's. ε∞ is from our DFT code, by perturbation theory on a 3×3×3 mesh, with the cells as VASP had relaxed them. The ions' part of κ is VASP's, with Born charges from a finite field at one k-point. The spectrum is VASP's, of independent electrons on a 3×3×3 mesh, with the empty bands raised by HSE06's shift. Tauc's line is fitted where α is 30,000 to 200,000 per cm, and no gap is given where it ends well below the cells' lowest transitions. The index is at 633 nm, from our DFT code's ε∞, with that spectrum's dispersion.", "check_against_measurements": {"summary": "Against measurements on dense films and bulk glasses of oxides and oxynitrides, this method's mean error, and its root-mean-square error in a change, were: density 1% low and 5% (45 cases); Young's modulus 18% low and 21% (29 cases); index 1% high and 3% (34 cases); dielectric constant κ 3% low and 37% (76 cases); Tauc gap 13% low and 23% (31 cases, and 1 with no value). Over amorphous materials of all sorts, they were 1% high and 2% for 50 bond lengths, and 1% high and 13% for 53 coordination numbers. No formation energy or thermal conductivity was compared. Those cases had ε∞ from VASP's finite field at one k-point, so the index and κ with our DFT code's ε∞ haven't been compared with measurements.", "properties": {"density": {"bar": "met", "least_change_taken_as_resolved": "12%"}, "Young's modulus": {"bar": "missed, with an error in a change of 21% (23% among films), against a bar of 11% and 64% for predicting no change", "least_change_taken_as_resolved": "26%"}, "refractive index": {"bar": "missed, with an error in a change of 4.1% among films, against a bar of 3.5% and 19% for predicting no change", "least_change_taken_as_resolved": "7%"}, "dielectric constant κ": {"bar": "missed, with an error in a change of 37% (45% among films), against a bar of 15% and 90% for predicting no change", "least_change_taken_as_resolved": "57%"}, "mean bond length": {"bar": "missed, with an error in a change of 2.7% among films, against a bar of 2% and 22% for predicting no change", "least_change_taken_as_resolved": "4%"}, "mean coordination number": {"bar": "missed, with an error in a change of 13% (15% among films), against a bar of 10% and 69% for predicting no change", "least_change_taken_as_resolved": "17%"}}}, "density_g_per_cm3": {"mean": 6.305, "standard_error": 0.033, "cells": 6}, "youngs_modulus_gpa": {"mean": 96.34, "standard_error": 1.819, "cells": 6}, "refractive_index": {"mean": 2.157, "standard_error": 0.007, "cells": 4}, "static_dielectric_constant": {"mean": 16.072, "standard_error": 0.699, "cells": 4}, "mean_coordination": {"mean": 4.639, "standard_error": 0.054, "cells": 6}, "mean_bond_length_angstrom": {"mean": 2.01, "standard_error": 0.004, "cells": 6}, "formation_energy_ev_per_atom": {"mean": -1.724, "standard_error": 0.007, "cells": 6}, "reuss_lower_bound_on_youngs_modulus_gpa": 88.272, "neighbours": {"In": {"O": {"number": 5.643, "median_distance_angstrom": 2.166}}, "O": {"In": {"number": 0.695, "median_distance_angstrom": 2.166}, "W": {"number": 0.446, "median_distance_angstrom": 1.881}, "Zn": {"number": 2.478, "median_distance_angstrom": 1.989}}, "W": {"O": {"number": 5.63, "median_distance_angstrom": 1.881}}, "Zn": {"O": {"number": 4.289, "median_distance_angstrom": 1.989}}}, "notes_on_the_results": {"remarks": ["HSE06's highest filled and lowest empty levels at Γ, which may be a defect's, lie 2.64, 3.25, 2.86, 2.86 eV apart in the cells. It puts the six levels on each side of the gap 1.16 eV further apart, on average, than r²SCAN does.", "No Tauc gap is given, since the fitted line ends below the cells' lowest transitions.", "The cells' own indices are 2.165, 2.141, 2.150, 2.171, and those cells' mean density is 6.300 g/cm³."]}, "run_times": ["r²SCAN response to a field in our DFT code, 4 runs (99 to 102 atoms): 29 to 44 s each on one H100."]}